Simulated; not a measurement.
{"formula": "Na3La2YS6", "space_group": "C2/m", "property": "relaxed structure and formation energy", "method": {"name": "r²SCAN", "program": "dft", "known_error": "On compounds other than oxides and halides in our tests, it missed measured formation enthalpies by 0.06 eV per atom and volumes by 1.6% on average. Its competing phases and elements may have used any of our builds. Put on one zero, their energies agreed within 0.13 meV per atom in nine of ten, but about one magnetic run in fifty ended in another state."}, "notes": ["A learned potential took the relaxation's first steps, and DFT finished it. No distortion of lower symmetry was looked for, except any that an order of spins or orbitals brings, so the crystal may be unstable against one.", "The hull is built from a list of measured and predicted phases of these elements, in the same method. Most of those were relaxed by a learned potential and then loosely by DFT, which in a few left the potential's cell as it was.", "In our tests the cohesive energies of 22 transition metals missed by 0.4 eV per atom on average, and a compound carries its elements' errors in proportion.", "A label such as Na1 counts that element's sites, in the structure's order.", "Our list of phases has no other structure of this formula, so none was compared.", "The gap in r²SCAN is typically 20 to 30% too narrow, by our tests."], "values": {"formation_energy_eV_per_atom": -2.13, "energy_above_hull_meV_per_atom": 7, "cohesive_energy_eV_per_atom": 4.87, "band_gap_eV": 2.87, "gap_is_direct": false, "least_direct_gap_eV": 3.03, "density_g_per_cm3": 3.53, "volume_Å3_per_atom": 24.61, "magnetic_order": "none", "dimensions_of_bonding": 3, "is_polar": false, "nearest_neighbours_Å": {"Y–S": 2.77, "La–S": 2.88, "Na–S": 2.93}, "neighbours": {"Na1": "6 S (4 at 2.93 and 2 at 3.05 Å) [NaS₆ octahedron, angles 86 to 94°]", "Na2": "6 S (4 at 2.93 and 2 at 3.06 Å) [NaS₆ octahedron, angles 86 to 93°]", "La": "6 S (2 at 2.88 and 4 at 2.89 Å) [LaS₆ octahedron, angles 84 to 94°]", "Y": "6 S (2 at 2.77 and 4 at 2.78 Å) [YS₆ octahedron]", "S1": "1 Y at 2.77 Å, 2 La at 2.88 Å and 3 Na (2 at 2.93 and 1 at 3.05 Å)", "S2": "1 Y at 2.78 Å, 2 La at 2.89 Å and 3 Na (2 at 2.93 and 1 at 3.06 Å)"}, "lowest_mixture_of_other_formulas": [{"formula": "NaLaS2", "space_group": "R-3m", "share_of_atoms": 0.667, "formation_energy_eV_per_atom": -2.131, "structure_is_from": "the Materials Project"}, {"formula": "NaYS2", "space_group": "R-3m", "share_of_atoms": 0.333, "formation_energy_eV_per_atom": -2.146, "structure_is_from": "the Materials Project"}], "energy_above_that_mixture_meV_per_atom": 7}, "structure": {"cell": {"a": 7.175, "b": 12.431, "c": 7.041, "beta": 109.87}, "sites": [["Na", "2a", 0, 0, 0], ["Na", "4g", 0, 0.335, 0], ["La", "4h", 0, 0.1667, 0.5], ["Y", "2d", 0, 0.5, 0.5], ["S", "4i", 0.2565, 0, 0.732], ["S", "8j", 0.2386, 0.3395, 0.7345]], "relaxed_in": "r²SCAN", "before_relaxation": {"source": "a calculated one from the Alexandria database", "space_group": "C2/m", "cell": {"a": 7.19, "b": 12.455, "c": 7.084, "beta": 109.77}, "sites": [["Na", "2a", 0, 0, 0], ["Na", "4g", 0, 0.3351, 0], ["La", "4h", 0, 0.1668, 0.5], ["Y", "2d", 0, 0.5, 0.5], ["S", "4i", 0.2549, 0, 0.7299], ["S", "8j", 0.2383, 0.3391, 0.7323]]}}, "notes_on_the_results": {"notes": ["Through its 6 S, each Na shares edges with 6 Na, 4 La and 2 Y, and corners with 4 La and 2 Y. Through its 6 S, La shares edges with 6 Na, 3 La and 3 Y, and corners with 6 Na. Through its 6 S, Y shares edges with 6 Na and 6 La, and corners with 6 Na.", "The formation energy is relative to bcc Na, double hcp La, hcp Y (ferromagnetic in r²SCAN, unlike the real metal; the moments lower that metal by about 40 meV per Y atom) and orthorhombic S₈.", "No moments survive from a start with parallel spins.", "The band gap is indirect, from a point near k = (0, 0.5, 0) to the zone-boundary point k = (0, 1, 0). At their nearest, the two edges' k-points lie 0.25 Å⁻¹ apart. The least direct gap lies at the zone-boundary point k = (0.5, 0.5, −0.5). Here k is in the reciprocal axes of the conventional cell."]}, "run_times": {"relaxation_and_ground_state": ["The learned potential PET-MAD, first guess at the structure, which DFT may not use (12 atoms): 11 s on 4 vCPUs (AMD EPYC).", "r²SCAN single point, 2 runs (12 atoms): 18 s (36 k-points, spin-polarised) and 21 s (135 k-points) on 4 vCPUs (Intel Xeon).", "r²SCAN relaxation (12 atoms, 36 k-points, 4 steps): 19 s on 4 vCPUs (Intel Xeon).", "r²SCAN single point with band energies (12 atoms, 36 k-points, bands at 80 k-points): 5 s on 16 vCPUs (AMD EPYC).", "r²SCAN single point with band energies, 2 runs (12 atoms, 36 k-points): 11 s (bands at 8 k-points) and 17 s (bands at 37 k-points) on 4 vCPUs (Intel Xeon).", "Together these used 7.8 vCPU-minutes."]}}